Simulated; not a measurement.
{"material": "amorphous SiO₂/largely crystalline HfO₂ with an oxide layer of 50% Gd and 50% Ge", "family": "dipole layers between amorphous silica and largely crystalline hafnia", "design": {"dopant": "Ge", "codopant": "Gd", "share": 50}, "added_cations_1e14_per_cm2": {"Gd": 3.63, "Ge": 3.63}, "method": "Learned potentials made this structure. NEP89 quenched the two films, and PET-MAD relaxed them, and then, with every mass set to 25 u, melted the middle of the stack at 5000 K, held it at 3200 K for 4.5 ps, cooled it to 1400 K in 9 ps and then to 100 K, and relaxed it. r²SCAN in VASP at 420 eV (PAW, Γ point, dipole correction) then relaxed it for up to 12 steps, towards 0.12 eV/Å. Atoms tagged 0 stayed where the potentials put them, and those tagged 2 moved as one body. A threshold shift is the vacuum step of a blank, which is the same stack with a layer of HfO₂, less this stack's. The learned potential is poor for open 4f shells, so it melted Y in place of Gd, and only the DFT relaxation tells the two apart. There Gd is trivalent, with its 4f electrons held in the core, so their levels are left out of the gap. Our DFT code has no PAW file of Eu, Gd or Yb with 4f in the core, so VASP calculated these cells. The undoped ones are our DFT code's.", "check_against_measurements": "This method missed its check: for six elements, differences between mean shifts were 0.32 V off, where 0.25 was allowed and predicting no change gives 0.44. That supports a large change's direction, and not its size. The other quantities are unchecked. Measured with Gd alone, in other stacks: about −0.35 V from a cap of unknown dose, though +0.11 V without the gate's silicon overlayer (Caraveo-Frescas et al., Applied Physics Letters, 2012). No measured shift was compared for Ge.", "limits": "There is no silicon channel, gate metal or fixed charge, and the layer was put at the interface by hand. The potentials have no explicit long-range electrostatics. PET-MAD's energies favour large dipoles more than r²SCAN's do, so it probably exaggerates differences between layers. The slab's free faces can set its gap. The melt's height is fixed by an assumed volume for each oxide, which the added thickness mostly repeats.", "note": "This is one small glass. Its step scatters from glass to glass by 0.6 to 1.2 V, depending on the layer, so only the mean of many is a prediction. A state's shares are of its weight inside VASP's PAW spheres, and another division would give other shares.", "zero_of_the_shifts": "The blank only adds HfO₂ to HfO₂, which should shift nothing, yet its vacuum step lies 0.26 ± 0.05 V from that of the stack with no layer, for an unknown cause. So the zero of these shifts is unsure by about that much, and those from the blank were mostly more negative than the measured ones.", "threshold_shift_of_all_cells_V": {"mean": -0.28, "standard_error": 0.069, "cells": 125, "mean_from_the_stack_with_no_layer": -0.024}, "r2SCAN": {"vacuum_step_hafnia_less_silica_eV": 0.094, "slab_gap_eV": 3.421, "highest_filled_state_shares": {"Si": 0.0, "O": 0.93, "Hf": 0.07, "Ge": 0.0, "Gd": 0.0}, "lowest_empty_state_shares": {"Si": 0.0, "O": 0.23, "Hf": 0.49, "Ge": 0.14, "Gd": 0.14}, "threshold_shift_V": -1.7, "largest_force_left_eV_per_angstrom": 0.407, "dopants": {"Gd": {"effective_coordination_number": 5.24, "oxygen_bond_angstrom": 2.295, "share_of_its_oxygens_on_Si": 0.33, "share_of_its_oxygens_on_Hf": 0.62}, "Ge": {"effective_coordination_number": 4.16, "oxygen_bond_angstrom": 1.777, "share_of_its_oxygens_on_Si": 0.2, "share_of_its_oxygens_on_Hf": 0.67}}, "Si_O_Si_bridges": 43, "oxygens_on_one_Si": 10, "O_O_bonds": 0}, "structure_from_the_learned_potentials": {"cell_angstrom": [10.5, 10.5, 29.0], "elements": "Si Si O O Si O O Si O Si Si Si O O O O Si Si O O O O Si O O O O O Si O Si O O O O O Si O Si O Si O O O O O O O O O Si O Si Si Si Si O Si O O O O O Si Si O O O O O O Si O Hf O Hf O O O O O O O O O Hf O Hf Hf O O O O O O Hf Hf O Hf Hf O O O O O O Hf Hf O Hf Hf Hf O O Hf O Hf O O Hf O Hf O O Hf Hf O Hf O O O O O O Hf O O O O Hf O Hf O O O O Ge Ge Gd O O O Gd O O Gd Ge Gd O O O O O O Ge O", "tags": "0110000100011010001011010101101001010110101110000001011100011110110101012221211111212112122112121111211222211121222122222222121122211122112211111111111111111111111111", "positions_angstrom": [[4.136, 7.156, 6.222], [8.57, 0.485, 10.291], [7.553, 1.78, 10.32], [8.192, 3.64, 8.54], [0.783, 10.255, 5.874], [3.46, 0.611, 8.906], [5.888, 6.121, 8.441], [3.794, 6.507, 11.533], [10.328, 5.417, 7.819], [1.398, 2.364, 6.368], [1.23, 7.497, 5.793], [8.119, 7.052, 13.335], [8.099, 9.438, 10.315], [1.045, 3.868, 5.944], [1.98, 3.508, 9.363], [9.166, 0.664, 8.739], [3.33, 0.616, 7.299], [4.938, 7.411, 8.838], [6.662, 7.304, 13.864], [4.761, 0.127, 6.76], [3.501, 0.605, 14.943], [2.785, 2.215, 13.013], [5.347, 4.935, 7.419], [3.417, 0.283, 11.496], [4.253, 4.158, 8.328], [9.088, 7.992, 14.28], [7.31, 9.97, 6.975], [1.226, 6.635, 9.851], [9.03, 8.142, 10.634], [4.71, 5.647, 6.103], [8.408, 3.173, 10.055], [0.608, 2.029, 7.749], [0.932, 1.259, 5.239], [1.271, 1.139, 10.297], [3.703, 7.352, 7.781], [3.438, 5.171, 10.705], [5.804, 9.42, 7.044], [4.112, 2.704, 10.685], [8.689, 4.083, 12.864], [8.168, 1.87, 6.594], [0.819, 2.413, 9.317], [9.794, 10.191, 6.47], [9.205, 0.641, 11.812], [5.427, 1.521, 12.693], [4.464, 6.17, 12.919], [0.265, 6.257, 5.35], [1.03, 7.616, 7.423], [5.348, 8.243, 5.975], [2.071, 10.156, 6.892], [5.714, 8.797, 8.547], [7.937, 3.423, 6.967], [10.019, 2.915, 10.105], [8.584, 0.428, 7.218], [2.575, 0.121, 10.143], [3.503, 3.893, 9.754], [1.435, 7.916, 10.832], [6.418, 3.913, 6.79], [10.377, 4.962, 6.257], [2.784, 7.264, 5.365], [4.588, 7.409, 10.414], [10.49, 8.464, 11.339], [8.069, 4.116, 11.331], [7.633, 3.281, 13.921], [0.256, 6.779, 8.588], [4.041, 1.727, 11.982], [8.219, 7.309, 11.726], [2.973, 2.084, 6.669], [9.386, 7.443, 9.204], [0.846, 8.879, 5.023], [10.049, 3.271, 12.896], [8.918, 4.305, 6.012], [2.916, 2.094, 14.685], [3.623, 0.348, 23.913], [10.243, 7.346, 22.449], [6.109, 2.096, 22.149], [5.997, 2.45, 19.115], [6.106, 5.596, 22.156], [3.234, 5.735, 18.531], [1.493, 8.232, 19.025], [6.926, 6.001, 19.069], [2.956, 9.898, 16.975], [10.076, 0.267, 20.204], [0.858, 9.094, 22.157], [10.124, 3.926, 20.209], [0.855, 5.597, 22.163], [8.855, 5.523, 19.789], [2.743, 0.235, 19.569], [2.33, 2.097, 23.541], [10.15, 9.238, 15.284], [8.871, 3.845, 23.918], [8.832, 2.102, 21.954], [2.397, 2.346, 17.57], [7.295, 2.519, 16.64], [3.585, 2.103, 21.957], [6.961, 9.619, 17.425], [10.242, 3.846, 22.446], [9.964, 8.909, 19.403], [1.341, 8.202, 15.84], [5.152, 9.7, 16.425], [3.463, 4.2, 16.974], [6.108, 9.095, 22.154], [6.555, 0.228, 15.303], [3.54, 5.854, 15.877], [3.583, 9.094, 21.961], [3.621, 3.846, 23.916], [8.829, 5.595, 21.961], [2.329, 5.595, 23.546], [3.228, 8.825, 19.846], [9.589, 9.409, 17.239], [6.492, 9.701, 19.428], [2.328, 9.094, 23.544], [8.091, 0.678, 16.758], [8.871, 0.349, 23.908], [8.87, 7.346, 23.919], [7.578, 9.094, 23.542], [8.033, 8.431, 19.358], [10.246, 0.346, 22.441], [6.43, 3.845, 23.967], [3.58, 5.595, 21.959], [7.58, 2.097, 23.538], [3.62, 7.345, 23.914], [4.996, 0.347, 22.443], [6.432, 0.348, 23.967], [1.18, 3.844, 23.973], [9.286, 2.149, 19.704], [7.578, 5.595, 23.544], [5.681, 7.754, 16.413], [4.954, 5.542, 19.541], [1.183, 0.347, 23.967], [1.18, 7.348, 23.977], [6.43, 7.346, 23.97], [3.991, 8.64, 14.808], [5.059, 3.74, 20.378], [5.487, 0.658, 20.317], [4.992, 3.846, 22.442], [8.832, 9.092, 21.959], [9.579, 3.906, 15.748], [10.03, 7.157, 20.4], [0.858, 2.098, 22.154], [4.992, 7.344, 22.443], [1.285, 2.225, 15.101], [4.915, 6.783, 14.778], [4.735, 7.41, 20.363], [7.672, 0.96, 18.908], [1.337, 4.457, 16.948], [7.04, 5.393, 15.945], [7.827, 3.891, 15.695], [3.178, 0.88, 18.03], [7.303, 1.075, 13.47], [1.164, 10.066, 14.139], [4.771, 9.1, 18.549], [3.856, 3.209, 15.272], [1.385, 6.602, 17.476], [7.741, 3.462, 19.484], [2.453, 7.39, 11.945], [0.482, 1.427, 12.88], [2.516, 9.525, 15.203], [7.584, 7.167, 17.298], [9.968, 1.989, 17.668], [4.922, 1.131, 17.714], [9.599, 6.29, 18.029], [2.071, 9.122, 9.958], [5.169, 3.973, 17.974], [9.182, 0.541, 14.965], [0.412, 3.027, 16.534], [8.739, 5.558, 13.48]]}, "structure_after_r2SCAN": {"cell_angstrom": [10.5, 10.5, 29.0], "elements": "Si Si O O Si O O Si O Si Si Si O O O O Si Si O O O O Si O O O O O Si O Si O O O O O Si O Si O Si O O O O O O O O O Si O Si Si Si Si O Si O O O O O Si Si O O O O O O Si O Hf O Hf O O O O O O O O O Hf O Hf Hf O O O O O O Hf Hf O Hf Hf O O O O O O Hf Hf O Hf Hf Hf O O Hf O Hf O O Hf O Hf O O Hf Hf O Hf O O O O O O Hf O O O O Hf O Hf O O O O Ge Ge Gd O O O Gd O O Gd Ge Gd O O O O O O Ge O", "tags": "0110000100011010001011010101101001010110101110000001011100011110110101012221211111212112122112121111211222211121222122222222121122211122112211111111111111111111111111", "positions_angstrom": [[4.136, 7.156, 6.222], [8.636, 0.498, 10.296], [7.621, 1.791, 10.363], [8.192, 3.64, 8.54], [0.783, 10.255, 5.874], [3.46, 0.611, 8.906], [5.888, 6.121, 8.441], [3.839, 6.478, 11.549], [10.328, 5.417, 7.819], [1.398, 2.364, 6.368], [1.23, 7.497, 5.793], [8.403, 7.028, 13.318], [8.125, 9.463, 10.34], [1.045, 3.868, 5.944], [2.032, 3.464, 9.405], [9.166, 0.664, 8.739], [3.33, 0.616, 7.299], [4.938, 7.411, 8.838], [6.934, 7.179, 13.829], [4.761, 0.127, 6.76], [3.878, 0.783, 14.654], [3.075, 2.434, 12.846], [5.347, 4.935, 7.419], [3.519, 0.337, 11.485], [4.253, 4.158, 8.328], [9.353, 7.973, 14.282], [7.31, 9.97, 6.975], [1.24, 6.63, 9.84], [9.094, 8.187, 10.617], [4.71, 5.647, 6.103], [8.459, 3.183, 10.051], [0.608, 2.029, 7.749], [0.932, 1.259, 5.239], [1.31, 1.094, 10.283], [3.703, 7.352, 7.781], [3.48, 5.121, 10.753], [5.804, 9.42, 7.044], [4.316, 2.68, 10.532], [8.932, 4.113, 12.796], [8.168, 1.87, 6.594], [0.867, 2.382, 9.322], [9.794, 10.191, 6.47], [9.365, 0.642, 11.754], [5.658, 1.536, 12.535], [4.62, 6.222, 12.882], [0.265, 6.257, 5.35], [1.03, 7.616, 7.423], [5.348, 8.243, 5.975], [2.071, 10.156, 6.892], [5.714, 8.797, 8.547], [7.937, 3.423, 6.967], [10.057, 2.903, 10.051], [8.584, 0.428, 7.218], [2.637, 0.105, 10.17], [3.555, 3.878, 9.759], [1.497, 7.888, 10.841], [6.418, 3.913, 6.79], [10.377, 4.962, 6.257], [2.784, 7.264, 5.365], [4.566, 7.394, 10.397], [10.566, 8.512, 11.298], [8.187, 4.15, 11.318], [7.918, 3.319, 13.891], [0.256, 6.779, 8.588], [4.254, 1.764, 11.869], [8.352, 7.324, 11.718], [2.973, 2.084, 6.669], [9.407, 7.489, 9.178], [0.846, 8.879, 5.023], [10.272, 3.285, 12.754], [8.918, 4.305, 6.012], [3.3, 2.283, 14.499], [4.56, 0.414, 23.547], [11.179, 7.412, 22.084], [7.046, 2.163, 21.784], [6.758, 2.471, 18.738], [7.043, 5.662, 21.791], [3.878, 5.785, 18.415], [2.114, 8.412, 18.719], [7.646, 6.008, 18.778], [3.478, 10.092, 16.749], [10.884, 0.348, 19.903], [1.794, 9.16, 21.791], [10.883, 3.966, 19.853], [1.792, 5.663, 21.797], [9.585, 5.549, 19.456], [3.388, 0.297, 19.447], [3.266, 2.163, 23.176], [10.622, 9.24, 15.048], [9.808, 3.911, 23.552], [9.769, 2.168, 21.588], [3.053, 2.469, 17.55], [7.788, 2.477, 16.611], [4.522, 2.17, 21.592], [7.464, 9.572, 17.286], [11.179, 3.912, 22.081], [10.581, 8.984, 19.204], [1.846, 8.343, 15.629], [5.651, 9.717, 16.296], [3.968, 4.234, 16.909], [7.044, 9.161, 21.788], [7.068, 0.216, 15.188], [3.826, 5.974, 15.818], [4.52, 9.16, 21.595], [4.557, 3.912, 23.55], [9.766, 5.661, 21.595], [3.265, 5.661, 23.18], [3.811, 8.905, 19.627], [10.1, 9.476, 16.977], [7.009, 9.474, 19.294], [3.265, 9.161, 23.179], [8.649, 0.602, 16.635], [9.808, 0.415, 23.542], [9.806, 7.412, 23.554], [8.514, 9.161, 23.176], [8.698, 8.431, 19.128], [11.182, 0.413, 22.075], [7.367, 3.911, 23.601], [4.517, 5.661, 21.594], [8.516, 2.163, 23.172], [4.556, 7.411, 23.549], [5.932, 0.413, 22.077], [7.369, 0.414, 23.602], [2.117, 3.911, 23.608], [10.002, 2.182, 19.428], [8.514, 5.661, 23.179], [6.081, 7.745, 16.306], [5.685, 5.599, 19.264], [2.119, 0.413, 23.602], [2.116, 7.414, 23.611], [7.366, 7.413, 23.604], [4.461, 8.795, 14.637], [5.942, 3.802, 20.047], [6.24, 0.64, 19.999], [5.928, 3.912, 22.076], [9.768, 9.158, 21.593], [9.973, 3.955, 15.589], [10.836, 7.192, 20.051], [1.794, 2.164, 21.788], [5.929, 7.41, 22.078], [1.692, 2.326, 14.956], [5.165, 6.89, 14.704], [5.739, 7.605, 19.987], [8.384, 0.92, 18.699], [1.825, 4.488, 16.809], [7.494, 5.397, 15.856], [8.224, 3.879, 15.656], [3.805, 0.972, 17.905], [7.569, 1.131, 13.324], [1.609, 10.097, 13.895], [5.218, 9.21, 18.298], [4.258, 3.375, 15.107], [2.003, 6.693, 17.244], [8.49, 3.5, 19.152], [2.468, 7.31, 11.97], [0.718, 1.433, 12.85], [2.982, 9.715, 15.009], [8.203, 7.217, 16.974], [10.551, 1.964, 17.395], [5.526, 1.182, 17.472], [10.217, 6.341, 17.704], [2.196, 9.087, 10.008], [5.78, 4.052, 17.699], [9.686, 0.544, 14.73], [0.84, 3.141, 16.335], [9.116, 5.584, 13.376]]}, "run_times": ["melt and quench of 2 cells with the learned potential PET-MAD, 64 runs (166 atoms): 2,104 to 4,694 s each on 4 vCPUs (AMD EPYC, Intel Xeon).", "r²SCAN relaxation in VASP, 128 runs (166 atoms): 551 to 18,823 s each on 16 vCPUs (AMD EPYC, Intel Xeon).", "HSE06 single point in VASP, 4 runs (166 atoms): 1,430 to 2,333 s each on 16 vCPUs (AMD EPYC, Intel Xeon)."]}